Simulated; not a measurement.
{"formula": "KF", "space_group": "Fm-3m", "property": "the band gap in LAK, TASK, mTASK or HLE17, semilocal stand-ins for a hybrid", "method": {"name": "a meta-GGA made for gaps, starting from the crystal as relaxed in r²SCAN", "program": "VASP 6.6.1", "settings": {"functional": "HLE17"}, "run_in": "HLE17", "in_general": "Each meta-GGA is self-consistent on the ground state's structure and magnetic order, without spin–orbit coupling. In our tests against measured gaps, mean errors for s–p semiconductors and wide-gap insulators were: TASK +0.1 and −0.5 eV, mTASK +0.4 and +0.5, LAK −0.2 and −2.4, HLE17 −0.3 and −1.7, and r²SCAN −0.6 and −2.5. All were low for oxides with empty d shells, and TASK averaged −0.7 in oxides and fluorides. VASP gives the levels, and our own scripts find the band edges. Any check in GPAW calls Libxc through a wrapper of our own for LAK and HLE17, and makes some of its PAW files afresh.", "caveats": ["HLE17's authors scaled its exchange and correlation empirically, partly to match semiconductors' measured band gaps, and this crystal may have been among those used."]}, "values": {"band_gap_in_HLE17_in_eV": 8.26, "excess_of_the_least_direct_gap_over_the_band_gap_in_HLE17_in_eV": 0}, "structure": {"cell": {"a": 5.318}, "sites": [["K", "4a", 0, 0, 0], ["F", "4b", 0.5, 0.5, 0.5]], "relaxed_in": "r²SCAN", "starting_structure": "a measured one from the Crystallography Open Database"}, "notes_on_the_results": {"notes": ["Band gap in HLE17, by VASP, on the structure that r²SCAN gave: 8.26 eV, direct, at Γ.", "Band gap in r²SCAN itself, by our DFT code in the ground state: 6.91 eV, direct, at Γ."]}, "run_times": {"this_calculation": ["VASP, HLE17 ground state and band-edge search (2 atoms, 6×6×6 k-mesh): 23 s on 16 vCPUs (AMD EPYC)."]}}